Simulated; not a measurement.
{"formula": "GdPb3", "space_group": "Pm-3m", "property": "magnetic moments under pressure", "method": {"name": "r²SCAN, from cells of slightly less and more volume with the shape and atoms relaxed, at 0 K", "program": "dft", "known_error": "In our tests of r²SCAN on three strongly magnetic metals, the net moment's fall with pressure was within 12% of the measured one in two of them, but three times too small in YFe₂, and in 29 crystals whose d ln m/d ln V was 1 or more, another meta-GGA found no magnetic order in half, and typically differed by a factor of two in the rest."}, "notes": ["The values leave out spin–orbit coupling.", "The remaining notes are on the crystal's structure and ground state.", "r²SCAN can choose the wrong magnetic order in a metal."], "caution": "Some of these results are doubtful; see the notes after them.", "structure": {"cell": {"a": 4.866}, "sites": [["Gd", "1a", 0, 0, 0], ["Pb", "3c", 0, 0.5, 0.5]], "relaxed_in": "r²SCAN", "starting_structure": "a measured one from the Crystallography Open Database"}, "values": {"log_moment_slope_with_log_volume": 0.08, "hydrostatic_bulk_modulus_GPa": 54.0}, "ground_state": {"method": "r²SCAN", "program": "dft", "energy_above_hull_meV_per_atom": 3, "magnetic_order": "antiferromagnetic"}, "notes_on_the_results": {"notes": ["With 2% less and more volume (steps of 0.02 in ln V), and the shape and atoms relaxed, in the same magnetic order, the pressure changes by +1.13 and −1.03 GPa, which is a bulk modulus of 54.0 GPa.", "The integral of the spin density's size, which is 1.86 μB per atom, changes by −0.16% when squeezed and by +0.17% when stretched, so d ln m/d ln V is 0.08.", "Its elastic constants didn't settle whether the structure is mechanically stable, and these results are for it with its symmetry kept."]}, "run_times": {"this_property": ["r²SCAN relaxation in a fixed cell, 7 runs (8 atoms, 350 k-points, spin-polarised, 1 step): 10 to 13 s each on 16 vCPUs (AMD EPYC), summing to 81 s."]}}